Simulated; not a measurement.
{"step": "Mo(NH)Cl2* → MoCl2* + NH*", "face": "β-Mo₂N(001)", "about": "Part of a network of reactions for the thermal atomic layer deposition of Mo2N on itself. The slab was cut from the crystal at rev-vdW-DF2's lattice (a = 4.244, c = 7.987 Å), and is 10.3 Å thick, with its lowest 67% of atoms held and Mo and N outermost. In rev-vdW-DF2 it had the lowest surface energy of 12 endings with the film's own formula, of 8 low-index faces that aren't polar, each in its smallest cell. In rev-vdW-DF2's tests of this slab with Cl, CO and an adatom, a finer k-mesh than the energies' moved an energy of adsorption by up to 0.03 eV (1.3%), a wider cell (where the site was the same) by 0.01 eV (0.4%), and more held layers by 0.01 eV (0.6%), where the percentages are of those energies' mean size. In rev-vdW-DF2 3.5% of the bulk crystal's phonon modes are imaginary, down to 125i cm⁻¹, so it may distort, though this slab didn't. By that functional's static energies this ending would take up more N wherever the film is stable, so a lone fragment here binds to a face that would probably be partly covered. Vibrations are taken on a rigid slab, so by the reduced mass the stretch of a bond to one of its N, other than H's, can be a quarter or more too low. The film is taken to be this form of the crystal, though it may grow in another, or be amorphous.", "method": "Plane-wave PAW DFT in our DFT code. rev-vdW-DF2 made the structures and vibrations, from starts that learned potentials proposed, and r²SCAN+rVV10, optB88-vdW and RPBE are single points on those structures. optB88-vdW is close kin to rev-vdW-DF2, so their agreement shows little, and RPBE has no dispersion, so it binds large fragments too weakly. A star marks what is adsorbed. Each fragment is alone in its cell on a clean face, where a film that grows is crowded and rough. Energies are electronic, with no zero-point energy unless they say so. The slab is Mo72N36, with its lowest 72 atoms held, in a cell of 1.08 nm² by 27.5 Å, with a dipole correction. Its k-mesh is 2×2 shifted for structures and 3×3 shifted for energies, which are extrapolated from a Gaussian smearing of 0.2 eV. Each energy had a search for lower electronic states. rev-vdW-DF2's also tested for a magnet, and the other methods have spin only where it found one. Wavenumbers are with the slab held still, so by the reduced mass the stretch of a bond to one of its atoms is too low, by up to about half where that atom is much the lighter. Reactants and products are each at their lowest found, and apart, from runs that aren't among those timed here. Atoms count as bonded within 1.22 times the sum of their covalent radii plus 0.1 Å, and hollows of different stacking aren't told apart.", "search": "The learned potential PET-MAD began 18 scans and 40 guesses with the bonds half made, and refined the lowest, which it also tried at 24 other places. Another learned potential climbed from 32 copies of the lowest tops. DFT tried 4 of the lowest paths, and a lower one may exist. Moves between sites and conformers are taken to be faster than the step. One calculator jumped between all these structures, which is the likely cause of any warning on its trajectory's energy.", "known_errors": ["Against 15 barriers of small molecules on Ru, Rh, Ir and NiAl, derived from measurements (three are those of functionals that match molecular beams, one of them RPBE), the mean absolute error was 0.41 eV (46% of the mean size) in rev-vdW-DF2, 0.50 (55%) in r²SCAN+rVV10, 0.35 (39%) in optB88-vdW and 0.16 (18%) in RPBE. On average rev-vdW-DF2 put the 7 from the gas 0.56 eV (77%) too low, the 5 splittings on the surface 0.29 eV (31%) too low and the 3 recombinations 0.28 eV (22%) too high. In rev-vdW-DF2, 29 differences between them of over 0.2 eV (0.87 on average) were 58% off, and 86% had the right sign. So rev-vdW-DF2 missed our pass mark (0.2 eV and 25%, with differences under 50% off and 85% right in sign). RPBE met it. Trends between faces are barely tested. No measured case had a halogen, a precursor or a large ligand, or was on Mo or a silicide.", "In all 26 whole reactions that were checked against tabulated enthalpies (of metal halides, carbonyls and RuO₄), all four methods put the way from the gaseous precursor to the film too far uphill, by a mean 1.6 to 1.9 eV a molecule (47% to 57% of the mean size). Their spread doesn't show this error, and how it's shared among the steps is unknown.", "A random 162 steps were searched again on PET-MAD alone, about three times as hard and from another seed. In rev-vdW-DF2 its top was over 0.1 eV lower (about 14% of a typical barrier) in 24, and that much higher in 11. Only 10 of the lower ones were converged saddles that lead to the products, and those were at most 0.5 eV lower.", "As a test of the program alone, VASP made r²SCAN+rVV10 single points on the same structures for 1099 steps of smaller fragments without spin. Its barriers differed from our DFT code's by a mean 0.004 eV (0.6% of their mean size), and by at most 0.03."], "outcome": "The top is a saddle that was converged on DFT's forces, with a negative curvature along its mode. DFT relaxations from its two sides gave the structures before and after it. Those could stop at 0.05 eV/Å, so either may be a shelf and no true minimum.", "top_above_the_reactants_eV": {"rev-vdW-DF2": 1.03, "r²SCAN+rVV10": 1.04, "optB88-vdW": 0.95, "RPBE": 1.06, "range": "0.11 eV, 11% of their mean size (0.09 eV without RPBE)"}, "reaction_energy_eV": {"rev-vdW-DF2": -0.16, "r²SCAN+rVV10": -0.03, "optB88-vdW": -0.19, "RPBE": -0.06, "range": "0.16 eV, 145% of their mean size (0.16 eV without RPBE)", "signs": "too near zero to tell"}, "rates": {"about": "By transition-state theory, at kT/h over the highest in free energy of the top and the two sides, with no tunnelling, diffusion or count of equivalent paths. Where two fragments meet, a constant is per site, and is to be multiplied by both coverages. The adsorbate's atoms vibrate harmonically on a rigid slab, with imaginary modes and those under 50 cm⁻¹ raised to that, which understates the entropy of what is loosely bound.", "°C": [200, 300, 400], "forward": {"rev-vdW-DF2_zero_point_change_to_the_top_eV": -0.01, "rev-vdW-DF2_prefactor_over_the_top_at_300_°C_per_s": "1.8e+12", "log10_rate_constant_per_s": {"rev-vdW-DF2": [1.4, 3.3, 4.7], "r²SCAN+rVV10": [1.3, 3.2, 4.6], "optB88-vdW": [2.2, 4.0, 5.2], "RPBE": [1.0, 3.0, 4.4], "range": [1.2, 1.0, 0.8], "range_without_RPBE": [0.9, 0.8, 0.6]}}, "backward": {"rev-vdW-DF2_zero_point_change_to_the_top_eV": -0.02, "rev-vdW-DF2_prefactor_over_the_top_at_300_°C_per_s": "5.1e+12", "log10_rate_constant_per_s": {"rev-vdW-DF2": [0.3, 2.5, 4.0], "r²SCAN+rVV10": [1.5, 3.5, 4.9], "optB88-vdW": [0.7, 2.8, 4.3], "RPBE": [0.9, 3.0, 4.5], "range": [1.2, 1.0, 0.9], "range_without_RPBE": [1.2, 1.0, 0.9]}}}, "in_rev-vdW-DF2": {"apart": {"Mo(NH)Cl2*": "Mo to 4 Mo; Cl to 1 Mo (×2); N to 1 Mo", "MoCl2*": "Mo to 4 Mo; Cl to 1 Mo (×2)", "NH*": "N to 4 Mo"}, "along_the_path": {"before": {"eV_against_the_top_on_the_structures_mesh": -0.2, "parting_Mo1–N4_Å": 2.12, "bonded": "Mo to 3 Mo; Cl to 1 Mo (×2); N to 2 Mo"}, "top": {"eV_against_the_top_on_the_structures_mesh": 0.0, "parting_Mo1–N4_Å": 2.6, "bonded": "Mo to 3 Mo; Cl to 1 Mo (×2); N to 2 Mo"}, "after": {"eV_against_the_top_on_the_structures_mesh": -1.2, "parting_Mo1–N4_Å": 3.77, "bonded": "Mo to 4 Mo; Cl to 1 Mo (×2); N to 4 Mo"}}, "at_the_top": {"bonds_to_the_slab_Å": {"Mo1–Mo(s)": [2.25, 2.79, 3.04], "Cl2–Mo(s)": [2.52], "Cl3–Mo(s)": [2.49], "N4–Mo(s)": [2.07, 2.16]}, "own_bonds_Å": {"Mo1–Cl2": 2.39, "Mo1–Cl3": 2.44, "Mo1–N4": 2.6, "N4–H5": 1.03}, "bader_charge_e": -1.28, "bader_charges_e": {"Mo1": 0.75, "Cl2": -0.59, "Cl3": -0.59, "N4": -1.17, "H5": 0.32}, "work_function_eV": {"clean": 4.15, "with_it": 4.26}, "d_band_centre_of_the_bonded_atoms_when_clean_eV": -0.32, "largest_move_of_a_slab_atom_Å": 0.4, "wavenumbers_cm-1": "119i 77 93 112 178 195 201 214 270 273 320 484 640 799 3287", "structure_Å": "Mo1 0.00 0.00 1.64; Cl2 1.98 -1.15 2.30; Cl3 -1.36 1.96 2.16; N4 -2.21 -1.35 1.35; H5 -2.16 -2.22 1.91; Mo(s) -0.73 -1.07 -0.21; Mo(s) 2.22 -0.97 -0.20; Mo(s) -0.60 2.00 -0.21; Mo(s) -3.61 -1.15 -0.16"}}, "run_times": ["a search for a fragment's poses with the learned potential PET-MAD (113 atoms): 770 s on 16 vCPUs (AMD EPYC).", "a search for a step's saddles with the learned potential PET-MAD (113 atoms): 1,318 s on 16 vCPUs (AMD EPYC).", "rev-vdW-DF2 search for a saddle and its ends in our DFT code, with the learned potential PET-MAD choosing the steps, 2 runs (113 atoms): 719 to 1,069 s each on 16 vCPUs (AMD EPYC).", "rev-vdW-DF2 relaxation of a slab in our DFT code (108 atoms): 56 s on 16 vCPUs (AMD EPYC).", "rev-vdW-DF2 single point on a slab in our DFT code, with a search for lower electronic states, 3 runs (108 to 113 atoms): 31 to 1,487 s each on 16 vCPUs (AMD EPYC, Intel Xeon).", "r²SCAN+rVV10 single point on a slab in our DFT code, with a search for lower electronic states, 2 runs (108 to 113 atoms): 227 to 1,163 s each on 16 vCPUs (AMD EPYC, Intel Xeon).", "optB88-vdW single point on a slab in our DFT code, with a search for lower electronic states, 2 runs (108 to 113 atoms): 95 to 102 s each on 16 vCPUs (AMD EPYC, Intel Xeon).", "RPBE single point on a slab in our DFT code, with a search for lower electronic states, 2 runs (108 to 113 atoms): 122 to 157 s each on 16 vCPUs (Intel Xeon).", "searches for saddles and their ends with a learned potential, and not DFT (113 atoms): 18 s on one shared H100.", "rev-vdW-DF2 force constants of an adsorbate by finite differences in our DFT code (113 atoms): 3,552 s on 16 vCPUs (Intel Xeon)."]}